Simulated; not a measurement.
{"formula": "Zn12Sn", "space_group": "I4/mmm", "property": "Mössbauer parameters", "of": {"nucleus": "119Sn"}, "method": {"name": "r²SCAN", "program": "dft", "known_error": "In our tests its isomer shifts missed 27 measured ones by 0.12 mm/s on average, and its splittings were typically a quarter off, and too large for tin(II)."}, "notes": ["The parameters are for atoms at rest. Velocities are for the γ ray of 23.87 keV. The splitting has the sign of eQVzz, for the excited level's tabulated quadrupole moment Q of −132 mb (Stone, IAEA, INDC(NDS)-0833, 2021).", "The isomer shift is against CaSnO₃ or SnO₂, from the density at the nucleus by a straight line that is fitted to the measured shifts of 27 sites. How well it ranks similar crystals hasn't been tested.", "Spin–orbit coupling is left out, which can move the gradients at and beside Sn. In our tests it moved some heavy elements' by next to nothing, and Bi's in Bi₂Se₃ by over half.", "The remaining notes are on the crystal's structure and ground state.", "r²SCAN puts grey tin, the reference for Sn, about 0.1 eV per atom too far below white tin, the metal (against the real difference in Mehl et al., arXiv:2010.07168). So a metal's formation energy can be about 0.1 eV too high for each Sn atom, as our fit to measured intermetallics also finds, with a wide scatter. That changes its energy above the hull only where elemental Sn is a competing phase."], "values": {"sites": {"Sn": {"isomer_shift_mm_per_s": 3.35, "quadrupole_splitting_mm_per_s": 0.13, "Vzz_1e21_V_per_m2": -1.52, "asymmetry": 0, "Vzz_axis": "along c"}}}, "structure": {"cell": {"a": 8.889, "c": 5.141}, "sites": [["Zn", "8f", 0.25, 0.25, 0.25], ["Zn", "8i", 0.3542, 0, 0], ["Zn", "8j", 0.2751, 0.5, 0], ["Sn", "2a", 0, 0, 0]], "relaxed_in": "r²SCAN", "starting_structure": "a calculated one from the Alexandria database"}, "ground_state": {"method": "r²SCAN", "program": "dft", "energy_above_hull_meV_per_atom": 79, "magnetic_order": "none"}, "notes_on_the_results": {"notes": ["At Sn, a coarser mesh of k-points changes the quadrupole splitting by 0.02 mm/s.", "By Löwdin's projections, Sn's valence shell holds 1.96 s and 3.26 p electrons, of which the p orbital along the axis of Vzz holds 1.10 electrons, and the two across it 1.08 each on average. These counts move charge from anions to cations, so they compare only between sites with like neighbours, and to about 0.03 electron. In our tests an imbalance of under 0.2 electron followed the gradient poorly. In a few test crystals an s electron was worth about +3.6 mm/s of shift, and a p electron −0.4."]}, "run_times": {"this_property": ["r²SCAN single point with electric field gradients (13 atoms, 1,029 k-points): 15 s on 16 vCPUs (AMD EPYC).", "r²SCAN single point with electric field gradients (13 atoms, 500 k-points): 32 s on 4 vCPUs (AMD EPYC).", "r²SCAN single point (13 atoms, 500 k-points): 30 s on 4 vCPUs (AMD EPYC).", "Together these used 8.1 vCPU-minutes."]}}